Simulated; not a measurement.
{"series": "Sharp joins with Ru(10-10)", "what_changes": "the other conductor, and with it the match of the lattices", "about": "These values are gathered from the members' own records, and the series may have further members that aren't given here. A pair of members is compared in the methods that have both. The methods disagree on it if two put it in opposite orders, each by more than any stated margin, and it's otherwise too close to tell if one is within that margin. Signs are counted likewise. A percentage is null where the mean size is within the margin. Agreement between methods doesn't show that they're right.", "quantities": [{"quantity": "the specific resistance at 300 K, in fΩ m²", "methods_and_checks": ["Landauer transmission at zero bias between perfect leads, by plane-wave DFT, with every method on one structure. The value is 1/G − (1/G₁ + 1/G₂)/2, where G₁ and G₂ are the ballistic conductances of the two leads alone. This method missed its lab check. On sharp joins of 27 pairs of elemental metals, the main method differed from the resistances measured in cold, mostly sputtered multilayers by a factor of 1.8 on average, with 16 too high, and several off by over threefold. A magnet counted by a quarter of the sum of its two spins' resistances. Without the 4 pairs that mix most in those samples the mean factor was 1.6. Where two pairs' measurements differ by over 75%, it ordered them rightly 83% of the time. Through a layer of h-BN it was many orders of magnitude under the one measurement, whose transferred sheet may not have been in clean contact. We found no usable measurement for a conducting liner, a residue or a compound's join."], "members": [{"member": "Cu(001)", "note": "11:6 cells of Cu:Ru, with their closest rows 18° apart and strains of up to 1.8%.", "r²SCAN": 0.895, "PBEsol": 0.903, "LAK": 0.89}, {"member": "Cu(111)", "note": "10:5 cells of Cu:Ru, with their closest rows 19° apart and strains of up to 1.8%. Other forms, in r²SCAN: 1.02 (0.03 J/m² higher).", "r²SCAN": 1.03, "PBEsol": 1.05, "LAK": 1.03}, {"member": "Mo(001)", "note": "7:6 cells of Mo:Ru, with their closest rows 11° apart and strains of up to 1.5%. The first layers of the lower Mo and the upper Ru interlock, with mean heights under 0.5 Å apart, so that interface has one mixed layer. Other forms, in r²SCAN: 1.13 (0.00 J/m² higher).", "r²SCAN": 1.15, "PBEsol": 1.11, "LAK": 1.2}], "agreement": {"margin": 0.02, "all methods": {"on_each_member's_sign": {"agree": 3, "disagree": 0}, "on_each_pair's_order": {"agree": 3, "disagree": 0}}, "PBEsol against r²SCAN": {"on_each_member's_sign": {"agree": 3, "disagree": 0}, "on_each_pair's_order": {"agree": 3, "disagree": 0}, "mean_difference": -0.004, "mean_absolute_difference_as_percent_of_the_mean_size": 2.2, "mean_absolute_difference_in_changes_between_members_as_percent_of_their_mean_size": 23.5}, "LAK against r²SCAN": {"on_each_member's_sign": {"agree": 3, "disagree": 0}, "on_each_pair's_order": {"agree": 3, "disagree": 0}, "mean_difference": 0.015, "mean_absolute_difference_as_percent_of_the_mean_size": 1.8, "mean_absolute_difference_in_changes_between_members_as_percent_of_their_mean_size": 21.6}}}, {"quantity": "the work of adhesion (the least, where several interfaces were parted), in J/m²", "methods_and_checks": ["Plane-wave DFT, at 0 K, with the other methods as single points. Works of adhesion missed our lab check, on 12 similar pairs, nearly all with Cu. Clean cells at 0 K differed from the measurements, most of which were made hot, by 99% of their size on average (10 too high)."], "members": [{"member": "Cu(001)", "note": "11:6 cells of Cu:Ru, with their closest rows 18° apart and strains of up to 1.8%.", "r²SCAN": 3.38, "PBEsol": 3.66, "RPBE": 2.68}, {"member": "Cu(111)", "note": "10:5 cells of Cu:Ru, with their closest rows 19° apart and strains of up to 1.8%.", "r²SCAN": 3.37, "PBEsol": 3.63, "RPBE": 2.65}, {"member": "Mo(001)", "note": "7:6 cells of Mo:Ru, with their closest rows 11° apart and strains of up to 1.5%. The first layers of the lower Mo and the upper Ru interlock, with mean heights under 0.5 Å apart, so that interface has one mixed layer.", "r²SCAN": 4.99, "PBEsol": 5.33, "RPBE": 4.29}], "agreement": {"margin": 0.05, "all methods": {"on_each_member's_sign": {"agree": 3, "disagree": 0}, "on_each_pair's_order": {"agree": 2, "disagree": 0, "too_close_to_tell": 1}}, "PBEsol against r²SCAN": {"on_each_member's_sign": {"agree": 3, "disagree": 0}, "on_each_pair's_order": {"agree": 2, "disagree": 0, "too_close_to_tell": 1}, "mean_difference": 0.293, "mean_absolute_difference_as_percent_of_the_mean_size": 7.5, "mean_absolute_difference_in_changes_between_members_as_percent_of_their_mean_size": 4.9}, "RPBE against r²SCAN": {"on_each_member's_sign": {"agree": 3, "disagree": 0}, "on_each_pair's_order": {"agree": 2, "disagree": 0, "too_close_to_tell": 1}, "mean_difference": -0.707, "mean_absolute_difference_as_percent_of_the_mean_size": 18.1, "mean_absolute_difference_in_changes_between_members_as_percent_of_their_mean_size": 1.2}}}]}